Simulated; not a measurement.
{"formula": "NdOs4Sb12", "space_group": "Im-3", "property": "a calculation that gave no result", "of": {"calculation": "a search for hops in a learned potential", "settings": {"ion": "Sb", "by": "interstitial"}}, "method": {"name": "a search for hops in a learned potential, for the crystal as relaxed in r²SCAN", "program": "UPET 0.3.1, and our DFT code"}, "notes": ["The remaining notes are on the crystal's structure and ground state.", "Nd is calculated as trivalent, with its 4f electrons held in the core, so their moment and levels are left out. Its PAW file is pslibrary's, regenerated with an added f projector that was set by agreement with VASP.", "The ground state's values with spin–orbit coupling are our DFT code's without it, plus the changes that VASP finds in r²SCAN, since our DFT code can't add it with our PAW files that hold 4f electrons in the core."], "structure": {"cell": {"a": 9.362}, "sites": [["Nd", "2a", 0, 0, 0], ["Os", "8c", 0.25, 0.25, 0.25], ["Sb", "24g", 0, 0.1565, 0.3396]], "relaxed_in": "r²SCAN", "starting_structure": "a calculated one from the Materials Project"}, "ground_state": {"method": "r²SCAN", "program": "our DFT code", "energy_above_hull_meV_per_atom": 0, "magnetic_order_without_4f_moments": "none"}, "notes_on_the_results": {"notes": ["No barrier is given for interstitial Sb, since the search in the learned potential failed to reach the saddle of a hop that may decide the barrier. So DFT had no sound path to calculate. The search ran in the learned potential PET-OMat, in a supercell of 68 atoms that repeats every 13.2 Å, with the crystal's lattice held. The interstitial and its saddles were then relaxed again in a cell of 272 atoms (18.7 Å), whose energies are given. In PET-OMat the perfect supercell is slightly unstable: relaxed from small random shifts, its atoms end up to 0.38 Å from their sites, and its energy falls by 1.9 meV per atom, or 0.13 eV in all. The hops are those of the distorted supercell, with one of each kind standing for the rest. The interstitial can rest in several forms. Form A is a pair of Sb atoms 2.74 Å apart that share one Sb site (1 atom of Nd has moved 1.1 Å). Form B, which is 0.08 eV higher, is at (0.32, 0.40, 0.50), with 2 Os at 2.73 Å, 3 Sb at 2.78 Å and 1 Nd at 2.94 Å (1 atom of Nd has moved 1.2 Å). Form C, which is 0.28 eV higher, is spread out, with 3 Sb atoms off their sites in place of 2, whose sites span 3.00 Å. Energies are counted from the interstitial's lowest form. The interstitial's lowest hops are one from form C to form C, of 1.13 Å, with its saddle at 0.34 eV; one from form A to form C, in which 2 atoms move together, by 1.02 and 0.96 Å, at 0.40 eV; one from form B to form B, of 1.97 Å, at 0.41 eV; one from form B to form C, in which 3 atoms move, but not in step, by 1.89, 1.63 and 1.16 Å, at 0.43 eV. Of 11 candidate hops, 4 were followed to a saddle. The search dropped 3 of the 11 beforehand, for lying over about 5 eV halfway or for sliding to another resting place. As the potential relaxes them, without DFT, the hops that it followed to a saddle cross the crystal in all three directions at 0.43 eV, which is at best an upper limit. That figure doesn't count as a value. Halfway along, and roughly relaxed by the potential in the smaller cell, 2 hops whose saddles weren't reached lie at 0.28 eV (though its saddle is probably over 0.34) and 0.50 eV. The search broke down there, so that is no result. Every barrier, place, length and energy here, but the perfect crystal's, comes from structures that the learned potential relaxed and DFT didn't. Fixed settings of the search for hops, unless a run says otherwise: BFGS relaxes the defect's forms to 0.015 eV/Å or for 150 steps, whichever comes first. Each hop is first relaxed halfway along, in up to 5 of the roomiest ways past the atoms in between. Only hops that may bear on a barrier, and a few more, get a band, by one of those ways. Another way gets one only if its middle lies below that band's top, so a lower way can be missed. A band starts with 5 to 9 images between its ends, and has springs of 1 eV/Å² and the improved tangent. FIRE moves it to 0.3 eV/Å or for 25 steps, and then, with its top image climbing and looser limits for the others, to 0.04 eV/Å or for 80 steps. A band that passes a resting place is split there. A top image that hasn't settled is then moved on its own, by BFGS. A hop is given up if its ends relax to other places, if over 0.12 eV/Å is left on its top image, or if an atom jumps over 2.2 Å between images. In a larger cell BFGS relaxes each form and saddle to 0.01 eV/Å or for 110 steps, with a saddle kept from moving along its unstable mode, or along its band if none is found. It counts as lost there if its fastest atom's distance to one of its 4 nearest neighbours changes by over 0.3 Å. Any band still running 120 minutes into the search is stopped, and so is any relaxation at 180 minutes. Fixed settings of the denser bands in PET-OMat: up to 12 hops that still have no saddle, and may decide the easiest path or the barrier that was asked for, get such bands from two starts, and keep the lower. Those have 7 to 35 images between their ends, whatever number the run has set, and springs of 5 eV/Å². FIRE moves them whole for up to 250 steps, and only then do their top images climb, by BFGS. They are given up 220 minutes into the search, and in this potential the search's other two limits on time are 180 minutes longer than usual. Within one search, any second potential only recalculates the energies, with no atom moved, and its figures aren't given here.", "The remaining notes are on the crystal's structure and ground state.", "The ground state's Fermi level lies about 0.6 eV below a gap of about 0.4 eV, with 1 hole between them for every 17 atoms."]}, "run_times": {"this_calculation": ["The learned potential PET-OMat, relaxations and nudged elastic bands for an interstitial's hops, then single points of the smaller cell in MACE-MPA-0 (69 atoms, at least 4 paths, minima and saddles relaxed again with 273 atoms): 15 min on 16 vCPUs (AMD EPYC)."]}}